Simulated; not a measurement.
{"series": "CH3N(CH3)CH2CHN(CH3)CH3*, on the clean faces of conductors", "what_changes": "the face", "about": "These values are gathered from the members' own records, and the series may have further members that aren't given here. A pair of members is compared in the methods that have both. The methods disagree on it if two put it in opposite orders, each by more than any stated margin, and it's otherwise too close to tell if one is within that margin. Signs are counted likewise. A percentage is null where the mean size is within the margin. Agreement between methods doesn't show that they're right.", "quantities": [{"quantity": "the energy of 6 CH4(g) + 2 NH3(g) → CH3N(CH3)CH2CHN(CH3)CH3* + 7.5 H2(g), in eV", "methods_and_checks": ["Plane-wave PAW DFT. rev-vdW-DF2 made the structures and vibrations, from starts that learned potentials proposed, and r²SCAN+rVV10, optB88-vdW and RPBE are single points on those structures. optB88-vdW is close kin to rev-vdW-DF2, so their agreement shows little, and RPBE has no dispersion, so it binds large fragments too weakly. A star marks what is adsorbed. Each fragment is alone in its cell on a clean face, where a film that grows is crowded and rough. Energies are electronic, with no zero-point energy unless they say so. Against 9 binding energies of H, O and small molecules on Ru, Rh and Ir, derived from measurements, the mean absolute error was 0.33 eV (29% of the mean size) in rev-vdW-DF2, 0.49 (43%) in r²SCAN+rVV10, 0.33 (29%) in optB88-vdW and 0.29 (25%) in RPBE. In rev-vdW-DF2, all of them were too strong. RPBE's error is mostly that of NH₃ and two alkanes, which it binds too weakly or not at all. In rev-vdW-DF2, 7 differences between them of over 0.2 eV (0.61 on average) were 25% off, and 100% had the right sign. So rev-vdW-DF2 missed our pass mark (0.2 eV and 25%, with differences under 50% off and 85% right in sign). Trends between faces are barely tested. No measured case had a halogen, a precursor or a large ligand, or was on Mo or a compound."], "members": [{"member": "Co(0001)", "rev-vdW-DF2": 4.6, "r²SCAN+rVV10": 5.07, "optB88-vdW": 4.52, "RPBE": 8.13}, {"member": "CoAl(110)", "rev-vdW-DF2": 4.55, "r²SCAN+rVV10": 5.14, "optB88-vdW": 4.51, "RPBE": 7.78}, {"member": "CoSi₂(110)", "rev-vdW-DF2": 4.18, "r²SCAN+rVV10": 4.67, "optB88-vdW": 4.07, "RPBE": 7.42}, {"member": "CoSi₂(111)", "rev-vdW-DF2": 4.49, "r²SCAN+rVV10": 4.88, "optB88-vdW": 4.48, "RPBE": 7.73}, {"member": "Ni(111)", "rev-vdW-DF2": 4.46, "r²SCAN+rVV10": 4.93, "optB88-vdW": 4.31, "RPBE": 8.02}, {"member": "NiAl(100)", "rev-vdW-DF2": 3.84, "r²SCAN+rVV10": 4.41, "optB88-vdW": 3.71, "RPBE": 6.9}, {"member": "NiAl(110)", "rev-vdW-DF2": 4.85, "r²SCAN+rVV10": 5.45, "optB88-vdW": 4.73, "RPBE": 7.97}, {"member": "NiSi(010)", "rev-vdW-DF2": 3.88, "r²SCAN+rVV10": 4.21, "optB88-vdW": 3.84, "RPBE": 7.32}, {"member": "NiSi₂(111)", "rev-vdW-DF2": 4.74, "r²SCAN+rVV10": 5.3, "optB88-vdW": 4.61, "RPBE": 7.64}, {"member": "δ-Ni₂Si(100)", "rev-vdW-DF2": 3.93, "r²SCAN+rVV10": 4.37, "optB88-vdW": 3.86, "RPBE": 7.04}], "agreement": {"margin": 0.05, "all methods but RPBE": {"on_each_member's_sign": {"agree": 10, "disagree": 0}, "on_each_pair's_order": {"agree": 38, "disagree": 1, "too_close_to_tell": 6}}, "all methods": {"on_each_member's_sign": {"agree": 10, "disagree": 0}, "on_each_pair's_order": {"agree": 31, "disagree": 10, "too_close_to_tell": 4}}, "r²SCAN+rVV10 against rev-vdW-DF2": {"on_each_member's_sign": {"agree": 10, "disagree": 0}, "on_each_pair's_order": {"agree": 40, "disagree": 0, "too_close_to_tell": 5}, "mean_difference": 0.491, "mean_absolute_difference_as_percent_of_the_mean_size": 11.3, "mean_absolute_difference_in_changes_between_members_as_percent_of_their_mean_size": 24.3}, "optB88-vdW against rev-vdW-DF2": {"on_each_member's_sign": {"agree": 10, "disagree": 0}, "on_each_pair's_order": {"agree": 39, "disagree": 0, "too_close_to_tell": 6}, "mean_difference": -0.088, "mean_absolute_difference_as_percent_of_the_mean_size": 2.0, "mean_absolute_difference_in_changes_between_members_as_percent_of_their_mean_size": 12.9}, "RPBE against rev-vdW-DF2": {"on_each_member's_sign": {"agree": 10, "disagree": 0}, "on_each_pair's_order": {"agree": 33, "disagree": 6, "too_close_to_tell": 6}, "mean_difference": 3.24, "mean_absolute_difference_as_percent_of_the_mean_size": 74.5, "mean_absolute_difference_in_changes_between_members_as_percent_of_their_mean_size": 57.4}}}]}